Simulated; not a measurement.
{"formula": "TlInAs2O7", "space_group": "P-1", "property": "spin–orbit splittings at the band edges", "method": {"name": "r²SCAN with spin–orbit coupling", "program": "dft", "known_error": "In our tests on 11 semiconductors with no atom heavier than tellurium, r²SCAN's split-off energies were typically 5% under the measured ones (in Carrier and Wei, arXiv:cond-mat/0403409), while its gaps are usually too narrow, and its spin splittings have had only one test against measurement (Sakano et al., arXiv:1205.3005)."}, "notes": ["The bands, and so the gap, were made self-consistent with spin–orbit coupling, with no atom moved.", "The crystal has an inversion, which with time reversal keeps every level twofold, so no band's spins are split.", "Coordinates of k are in the reciprocal axes of the conventional cell.", "The remaining notes are on the crystal's structure and ground state.", "The gap in r²SCAN is typically 20 to 30% too narrow, by our tests."], "structure": {"cell": {"a": 7.842, "b": 8.641, "c": 10.551, "alpha": 88.75, "beta": 89.97, "gamma": 74.35}, "sites": [["Tl", "2i", 0.1529, 0.4599, 0.1783], ["Tl", "2i", 0.1811, 0.9406, 0.3188], ["In", "2i", 0.2358, 0.2309, 0.6015], ["In", "2i", 0.2378, 0.7383, 0.9053], ["As", "2i", 0.1269, 0.6691, 0.6017], ["As", "2i", 0.1572, 0.1486, 0.9267], ["As", "2i", 0.4325, 0.3271, 0.8579], ["As", "2i", 0.4496, 0.7974, 0.6323], ["O", "2i", 0.0081, 0.2866, 0.0079], ["O", "2i", 0.0104, 0.7807, 0.4823], ["O", "2i", 0.0756, 0.7776, 0.7339], ["O", "2i", 0.1069, 0.1739, 0.7719], ["O", "2i", 0.1025, 0.485, 0.6176], ["O", "2i", 0.1882, 0.9648, 0.9883], ["O", "2i", 0.2653, 0.4926, 0.8691], ["O", "2i", 0.3306, 0.9734, 0.5717], ["O", "2i", 0.3411, 0.2612, 0.4187], ["O", "2i", 0.3502, 0.6541, 0.5682], ["O", "2i", 0.3642, 0.1858, 0.9537], ["O", "2i", 0.3757, 0.6588, 0.0833], ["O", "2i", 0.4522, 0.7728, 0.7903], ["O", "2i", 0.4571, 0.2544, 0.7107]], "relaxed_in": "r²SCAN", "starting_structure": "a calculated one from the Materials Project"}, "values": {"r²SCAN_gap_without_the_coupling_eV": 3.87, "r²SCAN_gap_with_the_coupling_eV": 3.86, "valence_top_at": "near k = (0.54, 0.42, −0.12)", "conduction_bottom_at": "near k = (0.22, 0.06, −0.09)", "valence_spin_splitting_meV": 0, "valence_spin_splitting_coefficient_α_eV_Å": 0, "conduction_spin_splitting_meV": 0, "conduction_spin_splitting_coefficient_α_eV_Å": 0}, "ground_state": {"method": "r²SCAN", "program": "dft", "energy_above_hull_meV_per_atom": 0, "magnetic_order": "none"}, "notes_on_the_results": {"notes": ["Without the coupling, neither edge is a threefold level that lies clear of the other bands, so no split-off energy is given."]}, "run_times": {"this_property": ["r²SCAN+SOC single point with band energies (44 atoms, 18 k-points, with a search for the band edges over many further k-points): 53 s on 16 vCPUs (AMD EPYC)."]}}